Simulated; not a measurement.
{"formula": "Tl2FeCl2F2", "space_group": "C2/m", "property": "relaxed structure and formation energy", "method": {"name": "r²SCAN+U+rVV10 (U = 2.5 eV on Fe)", "program": "our DFT code", "known_error": "On oxides and halides with a U in our tests, it missed measured formation enthalpies by 0.03 eV per atom and volumes by 2% on average. Its competing phases and elements may have used any of our builds. Put on one zero, their energies agreed within 0.13 meV per atom in nine of ten, but about one magnetic run in fifty ended in another state."}, "notes": ["A learned potential took the relaxation's first steps, and DFT finished it. No distortion of lower symmetry was looked for, except any that an order of spins or orbitals brings, so the crystal may be unstable against one.", "The values with spin–orbit coupling rest on a further run, with no atom moved and the spins started along c. All the others leave it out. In our tests on six compounds, our DFT code and VASP differed by 0.01 eV per atom on average in the coupling's effect on the formation energy.", "The hull is built from a list of measured and predicted phases of these elements, in the same method. Most of those were relaxed by a learned potential and then loosely by DFT, which in a few left the potential's cell as it was.", "The energies of the metals with a U, and of O₂, F₂ and Cl₂, each have a shift that is fitted to measured formation enthalpies.", "In our tests on fluorides of Cr and Co, the method favoured the metal's higher valence by about 0.2 eV per metal atom, which bears on the energy above the hull.", "The formation energy is relative to hcp Tl, Fe's fitted energy, Cl₂'s fitted energy and F₂'s fitted energy.", "Our list of phases has no other structure of this formula, so none was compared.", "Its gap is called direct or indirect in the zone of the magnetic cell, which is twice as large as the crystal's primitive cell and folds its bands.", "In our tests on five chlorides and bromides, the gap in r²SCAN with a U was up to 1.5 eV too narrow. We have tested no fluoride, whose gap may be several eV too narrow.", "With spin–orbit coupling a gap in r²SCAN+U+rVV10 is usually too narrow, so it needn't be nearer the real one than the gap without.", "r²SCAN+U+rVV10 can choose the wrong magnetic order, or give one to a crystal that really has none."], "caution": "Some of these results are doubtful; see the notes after them.", "values": {"formation_energy_eV_per_atom": -1.726, "energy_above_hull_meV_per_atom": 23, "band_gap_eV": 2.99, "gap_is_direct": false, "least_direct_gap_eV": 3.11, "density_g_per_cm3": 6.32, "volume_Å3_per_atom": 21.53, "magnetic_order": "antiferromagnetic", "kind_of_order_is_decided_in_this_method": true, "net_moment_μB_per_formula_unit": 0.0, "formation_energy_with_spin_orbit_eV_per_atom": -1.673, "band_gap_with_spin_orbit_eV": 2.84, "dimensions_of_bonding": 2, "is_polar": false, "nearest_neighbours_Å": {"Fe–F": 1.95, "Fe–Cl": 2.57, "Tl–F": 2.62}, "neighbours": {"Tl": "3 F (2 at 2.62 and 1 at 2.66 Å) and 1 Cl at 3.25 Å [TlF₃Cl, all to one side, with angles of 66, 71, 93 and 115°; 4 more Cl at 3.42 to 3.48 Å]", "Fe": "2 F at 1.95 Å (180° apart) and 4 Cl at 2.57 Å [FeF₂Cl₄ octahedron, angles 85 to 95°]", "Cl": "2 Fe at 2.57 Å (95° apart) and 1 Tl at 3.25 Å", "F": "1 Fe at 1.95 Å and 3 Tl (2 at 2.62 and 1 at 2.66 Å)"}, "shortest_distances_of_other_pairs_Å": {"Tl–Fe": 3.74, "Tl–Tl": 3.79, "Fe–Fe": 3.79}, "lowest_mixture_of_other_formulas": [{"formula": "TlCl", "space_group": "Pm-3m", "share_of_atoms": 0.571, "formation_energy_eV_per_atom": -1.158, "structure_is_from": "the Materials Project"}, {"formula": "FeF2", "space_group": "P4_2/mnm", "share_of_atoms": 0.429, "formation_energy_eV_per_atom": -2.537, "structure_is_from": "the Materials Project"}], "energy_above_that_mixture_meV_per_atom": 23}, "structure": {"cell": {"a": 12.171, "b": 3.789, "c": 7.513, "beta": 119.52}, "sites": [["Tl", "4i", 0.1736, 0, 0.7054], ["Fe", "2a", 0, 0, 0], ["Cl", "4i", 0.4506, 0, 0.7403], ["F", "4i", 0.1757, 0, 0.061]], "relaxed_in": "r²SCAN+U+rVV10 (U = 2.5 eV on Fe)", "before_relaxation": {"source": "a calculated one from the Alexandria database", "space_group": "C2/m", "cell": {"a": 12.701, "b": 3.892, "c": 7.684, "beta": 119.93}, "sites": [["Tl", "4i", 0.1784, 0, 0.7116], ["Fe", "2a", 0, 0, 0], ["Cl", "4i", 0.4503, 0, 0.7421], ["F", "4i", 0.1723, 0, 0.062]]}}, "notes_on_the_results": {"notes": ["Through its 1 Cl and 3 F, Tl shares edges with 2 Tl and 2 Fe, and corners with 2 Tl (Tl–F–Tl 93°) and 1 Fe. Through its 4 Cl and 2 F, Fe shares edges with 4 Tl and 2 Fe, and corners with 2 Tl.", "The strongest bonds, judged by their lengths, form layers, and the shortest contact between those is Tl–Cl at 3.48 Å.", "Occupations of the d shells' natural orbitals, out of 1 for each spin, with U = 2.5 eV on Fe: Fe, majority 1.00 × 4, 0.99 and minority 0.99, 0.13, 0.07, 0.04, 0.03.", "The electrons with a U may settle in several states, and this is the lowest that a search found in this cell."]}, "run_times": {"relaxation_and_ground_state": ["The learned potential PET-OMat, first guess at the structure, which DFT may not use (7 atoms): 7 s on 4 vCPUs (Intel Xeon).", "Our DFT code, r²SCAN+U+rVV10 single point, 14 runs: from 8 s (7 atoms, 48 k-points, light settings) to 23 s (14 atoms, 36 k-points, spin-polarised, light settings) on 4 vCPUs (Intel Xeon), summing to 3.2 min.", "Our DFT code, r²SCAN+U+rVV10 single point, 2 runs (spin-polarised, light settings): 7 s (14 atoms, 30 k-points) and 11 s (28 atoms, 24 k-points) on 16 vCPUs.", "Our DFT code, r²SCAN+U+rVV10 search for the lowest filling of the orbitals, 2 runs (spin-polarised, light settings): 18 s (14 atoms, 8 k-points) and 44 s (7 atoms, 24 k-points) on 4 vCPUs (Intel Xeon).", "Our DFT code, r²SCAN+U+rVV10 relaxation, 4 runs (spin-polarised): from 14 s to 26 s (both of those: 7 atoms, 288 k-points, 2 steps) on 16 vCPUs (Intel Xeon), summing to 75 s.", "Our DFT code, r²SCAN+U+rVV10 single point with band energies, 4 runs (14 atoms, spin-polarised): from 8 s (24 k-points, bands at 15 k-points) to 30 s (144 k-points, bands at 41 k-points) on 16 vCPUs (Intel Xeon), summing to 89 s.", "Our DFT code, r²SCAN+U+rVV10+SOC single point with band energies, 2 runs (14 atoms, 24 k-points): 28 s (bands at 15 k-points) and 48 s (with a search for the band edges over many further k-points) on 16 vCPUs (Intel Xeon).", "Together these used 86 vCPU-minutes."]}}